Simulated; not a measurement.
{"formula": "CaRh2IrGa4", "space_group": "R-3m", "property": "Mössbauer parameters", "of": {"nucleus": "193Ir"}, "method": {"name": "r²SCAN", "program": "dft", "known_error": "These runs use's own PAW data, which differ from the ground state's."}, "notes": ["Spin–orbit coupling is left out, which can move the gradients at and beside Ir. In our tests it moved some heavy elements' by next to nothing, and Bi's in Bi₂Se₃ by over half."], "values": {"sites": {"Ir": {"isomer_shift_mm_per_s": -1.1, "quadrupole_splitting_mm_per_s": -0.36, "Vzz_1e21_V_per_m2": -2.34, "asymmetry": 0, "Vzz_axis": "along c (towards a neighbouring Ga)"}}}, "structure": {"cell": {"a": 4.187, "c": 26.733}, "sites": [["Ca", "3a", 0, 0, 0], ["Rh", "6c", 0, 0, 0.234], ["Ir", "3b", 0, 0, 0.5], ["Ga", "6c", 0, 0, 0.1321], ["Ga", "6c", 0, 0, 0.4037]], "relaxed_in": "r²SCAN", "starting_structure": "a calculated one from the Alexandria database"}, "ground_state": {"method": "r²SCAN", "program": "dft", "energy_above_hull_meV_per_atom": 97, "magnetic_order": "none"}, "notes_on_the_results": {"notes": ["The parameters are for atoms at rest. Velocities are for the γ ray of 73 keV. The splitting has the sign of eQVzz, for the ground level's tabulated quadrupole moment Q of +751 mb (Stone, IAEA, INDC(NDS)-0833, 2021).", "At Ir, a coarser mesh of k-points changes the quadrupole splitting by 0.03 mm/s.", "By Löwdin's projections in the DFT code, Ir's d orbitals hold 8.15 electrons, and dxy + dx²−y² − (dxz + dyz)/2 − dz² is +0.04, with z along the axis of Vzz. These counts move charge from anions to cations, so they compare only between sites with like neighbours, and to about 0.03 electron. A positive imbalance makes Vzz more positive, but uneven p orbitals, which aren't counted, often outweigh it.", "The isomer shift is against Ir metal, from the density at the nucleus by a straight line that is fitted to the measured shifts of 7 sites. So few sites make the known error itself unsure, and five of them are complex ions, which we calculated in salts of our own choice."]}, "run_times": {"this_property": ["r²SCAN single point with electric field gradients (8 atoms, 3,267 k-points): 81 s on 4 vCPUs (Intel Xeon).", "r²SCAN single point with electric field gradients on a coarser k-mesh as a check (8 atoms, 1,350 k-points): 30 s on 4 vCPUs (Intel Xeon).", "r²SCAN single point (8 atoms, 722 k-points): 39 s on 4 vCPUs (Intel Xeon).", "Together these used 10 vCPU-minutes."]}}